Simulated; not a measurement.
{"formula": "Na4NpO4(OH)3·2H2O", "space_group": "P-1", "property": "electric field gradients and quadrupole couplings", "method": {"name": "r²SCAN", "program": "dft", "known_error": "In our tests on 74 crystals, 83 quadrupole couplings of various elements lay typically 10% from the measured ones, and within 25% four times in five, though small ones can be far off."}, "notes": ["The gradients are for atoms at rest. Vzz is the tensor's principal value of largest size. A coupling is the size of eQVzz/h, for the isotope's tabulated quadrupole moment Q (Stone, IAEA, INDC(NDS)-0833, 2021). A site's number counts its element's sites in the structure's order. The gradients are calculated with harder PAW data than usual, which can change the gradients at elements other than Np by about a tenth.", "Spin–orbit coupling is left out, which can move the gradients at and beside Np. In our tests it moved some heavy elements' by next to nothing, and Bi's in Bi₂Se₃ by over half.", "Our tests had no ²H. Where water or a CH₃, NH₃ or NH₄ group turns, a measured coupling is an average, and can be far smaller.", "The remaining notes are on the crystal's structure and ground state.", "Where empty 5f levels set the gap, that in r²SCAN can be far narrower than a hybrid functional's, and we haven't tested it against measurement.", "With spin–orbit coupling a gap in r²SCAN is usually too narrow, so it needn't be nearer the real one than the gap without."], "caution": "Some of these results are doubtful; see the notes after them.", "values": {"sites": {"Na1": {"Vzz_1e21_V_per_m2": 0.76, "asymmetry": 0.68, "isotope": "23Na", "quadrupole_coupling_size_MHz": 1.92, "highest_NQR_line_MHz": 1.03}, "Na2": {"Vzz_1e21_V_per_m2": -0.82, "asymmetry": 0.29, "isotope": "23Na", "quadrupole_coupling_size_MHz": 2.07, "highest_NQR_line_MHz": 1.05}, "Na3": {"Vzz_1e21_V_per_m2": 0.67, "asymmetry": 0.72, "isotope": "23Na", "quadrupole_coupling_size_MHz": 1.68, "highest_NQR_line_MHz": 0.91}, "Na4": {"Vzz_1e21_V_per_m2": 0.74, "asymmetry": 0.54, "isotope": "23Na", "quadrupole_coupling_size_MHz": 1.86, "highest_NQR_line_MHz": 0.973}, "Np": {"Vzz_1e21_V_per_m2": -68.9, "asymmetry": 0.47, "Vzz_axis": "at 86° to its shortest bond (to O)"}, "O1": {"Vzz_1e21_V_per_m2": 10.8, "asymmetry": 0.34, "isotope": "17O", "quadrupole_coupling_size_MHz": 6.71, "highest_NQR_line_MHz": 1.97}, "O2": {"Vzz_1e21_V_per_m2": 3.68, "asymmetry": 0.86, "isotope": "17O", "quadrupole_coupling_size_MHz": 2.28, "highest_NQR_line_MHz": 0.617}, "O3": {"Vzz_1e21_V_per_m2": 3.63, "asymmetry": 0.99, "isotope": "17O", "quadrupole_coupling_size_MHz": 2.25, "highest_NQR_line_MHz": 0.596}, "O4": {"Vzz_1e21_V_per_m2": 12.4, "asymmetry": 0.06, "isotope": "17O", "quadrupole_coupling_size_MHz": 7.65, "highest_NQR_line_MHz": 2.29}, "O5": {"Vzz_1e21_V_per_m2": -12.0, "asymmetry": 0.91, "isotope": "17O", "quadrupole_coupling_size_MHz": 7.44, "highest_NQR_line_MHz": 2.0}, "O6": {"Vzz_1e21_V_per_m2": 12.3, "asymmetry": 0.29, "isotope": "17O", "quadrupole_coupling_size_MHz": 7.59, "highest_NQR_line_MHz": 2.24}, "O7": {"Vzz_1e21_V_per_m2": -12.0, "asymmetry": 0.88, "isotope": "17O", "quadrupole_coupling_size_MHz": 7.44, "highest_NQR_line_MHz": 2.01}, "O8": {"Vzz_1e21_V_per_m2": 3.77, "asymmetry": 0.79, "isotope": "17O", "quadrupole_coupling_size_MHz": 2.33, "highest_NQR_line_MHz": 0.639}, "O9": {"Vzz_1e21_V_per_m2": 3.64, "asymmetry": 0.86, "isotope": "17O", "quadrupole_coupling_size_MHz": 2.25, "highest_NQR_line_MHz": 0.61}, "H1": {"Vzz_1e21_V_per_m2": 3.92, "asymmetry": 0.06, "isotope": "2H", "quadrupole_coupling_size_MHz": 0.271, "highest_NQR_line_MHz": 0.207}, "H2": {"Vzz_1e21_V_per_m2": 3.55, "asymmetry": 0.11, "isotope": "2H", "quadrupole_coupling_size_MHz": 0.245, "highest_NQR_line_MHz": 0.191}, "H3": {"Vzz_1e21_V_per_m2": 1.91, "asymmetry": 0.22, "isotope": "2H", "quadrupole_coupling_size_MHz": 0.132, "highest_NQR_line_MHz": 0.107}, "H4": {"Vzz_1e21_V_per_m2": 4.07, "asymmetry": 0.02, "isotope": "2H", "quadrupole_coupling_size_MHz": 0.281, "highest_NQR_line_MHz": 0.212}, "H5": {"Vzz_1e21_V_per_m2": 3.43, "asymmetry": 0.12, "isotope": "2H", "quadrupole_coupling_size_MHz": 0.237, "highest_NQR_line_MHz": 0.185}, "H6": {"Vzz_1e21_V_per_m2": 4.23, "asymmetry": 0.03, "isotope": "2H", "quadrupole_coupling_size_MHz": 0.292, "highest_NQR_line_MHz": 0.221}, "H7": {"Vzz_1e21_V_per_m2": 2.5, "asymmetry": 0.17, "isotope": "2H", "quadrupole_coupling_size_MHz": 0.172, "highest_NQR_line_MHz": 0.137}}}, "structure": {"cell": {"a": 5.928, "b": 8.036, "c": 10.856, "alpha": 104.14, "beta": 101.1, "gamma": 106.84}, "sites": [["Na", "2i", 0.0256, 0.2208, 0.0933], ["Na", "2i", 0.1124, 0.3536, 0.4235], ["Na", "2i", 0.2895, 0.0331, 0.5843], ["Na", "2i", 0.4461, 0.1589, 0.9243], ["Np", "2i", 0.1353, 0.9136, 0.2485], ["O", "2i", 0.0178, 0.1984, 0.5958], ["O", "2i", 0.0779, 0.9469, 0.7473], ["O", "2i", 0.1112, 0.2741, 0.8964], ["O", "2i", 0.25, 0.5791, 0.6367], ["O", "2i", 0.2561, 0.6343, 0.8827], ["O", "2i", 0.2905, 0.0361, 0.0924], ["O", "2i", 0.3181, 0.4511, 0.2787], ["O", "2i", 0.3533, 0.7806, 0.24], ["O", "2i", 0.3794, 0.1035, 0.3929], ["H", "2i", 0.093, 0.331, 0.629], ["H", "2i", 0.2087, 0.5119, 0.8916], ["H", "2i", 0.2528, 0.6142, 0.7858], ["H", "2i", 0.3517, 0.6859, 0.6213], ["H", "2i", 0.3308, 0.5694, 0.266], ["H", "2i", 0.428, 0.1472, 0.1441], ["H", "2i", 0.4904, 0.4546, 0.3095]], "relaxed_in": "r²SCAN", "starting_structure": "a measured one from the Crystallography Open Database"}, "ground_state": {"method": "r²SCAN", "program": "dft", "energy_above_hull_meV_per_atom": 1, "magnetic_order": "none"}, "notes_on_the_results": {"notes": ["Where the asymmetry is near 1, Vzz's sign and axis say little."]}, "run_times": {"this_property": ["r²SCAN single point with electric field gradients (42 atoms, 112 k-points, 800 eV cutoff): 2.7 min on 16 vCPUs (AMD EPYC)."]}}